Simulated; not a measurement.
{"formula": "Rb2Np3RuO12", "space_group": "P-1", "property": "electric field gradients and quadrupole couplings", "method": {"name": "r²SCAN+U (U = 1 eV on Np)", "program": "dft", "known_error": "In our tests on 74 crystals, none a known magnet or with a U, 83 quadrupole couplings lay typically 10% from the measured ones, but small ones can be far off, and in four salts with nearly degenerate d orbitals Fe's Mössbauer splittings were mostly 1.6 to 3 times too large."}, "notes": ["The gradients are for atoms at rest. Vzz is the tensor's principal value of largest size. A coupling is the size of eQVzz/h, for the isotope's tabulated quadrupole moment Q (Stone, IAEA, INDC(NDS)-0833, 2021). A site's number counts its element's sites in the structure's order.", "Spin–orbit coupling is left out, which can move the gradients at and beside Np. In our tests it moved some heavy elements' by next to nothing, and Bi's in Bi₂Se₃ by over half.", "The gradients are those of the magnetic state, whose order, uneven filling of the orbitals or slight distortion can give a site a gradient or an asymmetry that the structure's symmetry forbids. Where it makes a site's atoms differ, the largest is given. An NQR line leaves out the hyperfine field of that order, which would split it.", "The remaining notes are on the crystal's structure and ground state.", "The ground state's moments on neptunium are the spins alone, without the orbital moments that spin–orbit coupling brings. The real moments on neptunium, and their order, may be quite different, or they may vanish.", "With spin–orbit coupling a gap in r²SCAN+U is usually too narrow, so it needn't be nearer the real one than the gap without.", "The magnetic orders were compared without spin–orbit coupling, which is strong on Ru, and can change which is lowest.", "r²SCAN+U can choose the wrong magnetic order, or give one to a crystal that really has none."], "caution": "Some of these results are doubtful; see the notes after them.", "structure": {"cell": {"a": 7.449, "b": 7.451, "c": 7.479, "alpha": 63.16, "beta": 63.05, "gamma": 63.4}, "sites": [["Rb", "2i", 0.1173, 0.6442, 0.6435], ["Np", "1a", 0, 0, 0], ["Np", "1e", 0.5, 0.5, 0], ["Np", "1f", 0.5, 0, 0.5], ["Ru", "1d", 0.5, 0, 0], ["O", "2i", 0.1661, 0.0523, 0.6878], ["O", "2i", 0.192, 0.662, 0.0652], ["O", "2i", 0.1943, 0.0752, 0.0445], ["O", "2i", 0.4268, 0.9489, 0.2937], ["O", "2i", 0.4404, 0.3013, 0.3464], ["O", "2i", 0.4433, 0.3081, 0.9344]], "relaxed_in": "r²SCAN+U (U = 1 eV on Np)", "starting_structure": "a calculated one from the Alexandria database"}, "values": {"sites": {"Rb": {"Vzz_1e21_V_per_m2": 0.31, "asymmetry": 0.3, "Vzz_axis": "at 66° to its shortest bond (to O)", "isotope": "87Rb", "quadrupole_coupling_size_MHz": 1.0, "highest_NQR_line_MHz": 0.507}, "Np1": {"Vzz_1e21_V_per_m2": null}, "Np2": {"Vzz_1e21_V_per_m2": null}, "Np3": {"Vzz_1e21_V_per_m2": null}, "Ru": {"Vzz_1e21_V_per_m2": 8.14, "asymmetry": 0.19, "isotope": "101Ru", "quadrupole_coupling_size_MHz": 90.6, "highest_NQR_line_MHz": 27.0}, "O1": {"Vzz_1e21_V_per_m2": 3.48, "asymmetry": 0.47, "isotope": "17O", "quadrupole_coupling_size_MHz": 2.15, "highest_NQR_line_MHz": 0.622}, "O2": {"Vzz_1e21_V_per_m2": 3.74, "asymmetry": 0.82, "isotope": "17O", "quadrupole_coupling_size_MHz": 2.32, "highest_NQR_line_MHz": 0.631}, "O3": {"Vzz_1e21_V_per_m2": 6.58, "asymmetry": 0.41, "isotope": "17O", "quadrupole_coupling_size_MHz": 4.08, "highest_NQR_line_MHz": 1.19}, "O4": {"Vzz_1e21_V_per_m2": 4.85, "asymmetry": 0.67, "isotope": "17O", "quadrupole_coupling_size_MHz": 3.0, "highest_NQR_line_MHz": 0.839}, "O5": {"Vzz_1e21_V_per_m2": 3.79, "asymmetry": 0.34, "isotope": "17O", "quadrupole_coupling_size_MHz": 2.35, "highest_NQR_line_MHz": 0.688}, "O6": {"Vzz_1e21_V_per_m2": 6.73, "asymmetry": 0.58, "isotope": "17O", "quadrupole_coupling_size_MHz": 4.17, "highest_NQR_line_MHz": 1.18}}}, "ground_state": {"method": "r²SCAN+U", "program": "dft", "energy_above_hull_meV_per_atom": 54, "magnetic_order": "ferrimagnetic", "kind_of_order_is_decided_in_this_method": false}, "notes_on_the_results": {"notes": ["In 10²¹ V/m², Vzz comes out as +8.76 (asymmetry 0.83) at Np1, +13.0 (asymmetry 0.92) at Np2 and +27.0 (asymmetry 0.54) at Np3. That isn't given as a value, since the f shell may be partly filled, and this calculation can't be relied on for which of its orbitals are filled.", "Where the asymmetry is near 1, Vzz's sign and axis say little.", "The remaining notes are on the crystal's structure and ground state.", "The crystal's relaxation began in space group R-3m with 18 atoms in the primitive cell, and didn't keep that symmetry.", "The magnetic order is undecided, since the order that was lowest in rougher runs has no final run on this structure.", "The pattern of the opposed spins is in doubt, since the order that was lowest in rougher runs seems to lack a change of structure by which the ground state gained.", "The electrons with a U may settle in several states, and this is the lowest that a search found in this cell.", "The crystal has moments on Ru, which has no U, and in our tests on such compounds the gap in r²SCAN+U was typically a third of HSE06's."]}, "run_times": {"this_property": ["r²SCAN+U single point with electric field gradients (18 atoms, 144 k-points, spin-polarised): 53 s on 16 vCPUs (AMD EPYC)."]}}